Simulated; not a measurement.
{"formula": "BaMn2P2", "space_group": "I4/mmm", "property": "the elastic constants, and the bulk, shear and Young's moduli, in a hybrid", "method": {"name": "small strains in a hybrid, starting from the crystal as relaxed in r²SCANh", "program": "dft", "run_in": "r²SCANh", "as_run": ["The DFT code strained the relaxed crystal in r²SCANh. Its stresses aren't corrected for its coarse k-mesh, since we make no such correction for a magnetic insulator."], "in_general": "The crystal is strained slightly along each independent direction, in the hybrid that relaxed it and its own magnetic order. Each cell's atoms are relaxed on a coarse k-mesh, and r²SCAN's change of stress on a fine one corrects for that, except in a magnetic or correlated insulator, or where a strain nearly closes r²SCAN's gap. The moduli are Hill's means at 0 K. The DFT code relaxes the crystal and each strained cell's atoms, and gives the stresses. Our own scripts combine them and fit the constants."}, "notes": ["The DFT code strained the relaxed crystal in r²SCANh. Its stresses aren't corrected for its coarse k-mesh, since we make no such correction for a magnetic insulator."], "structure": {"cell": {"a": 4.082, "c": 13.163}, "sites": [["Ba", "2a", 0, 0, 0], ["Mn", "4d", 0, 0.5, 0.25], ["P", "4e", 0, 0, 0.3563]], "relaxed_in": "r²SCANh", "starting_structure": "a measured one from the Crystallography Open Database"}, "values": {"bulk_modulus_in_GPa": 54, "shear_modulus_in_GPa": 34, "Young's_modulus_in_GPa": 85}, "notes_on_the_results": {"notes": ["Elastic constants in GPa (atoms relaxed under strains of about 1%, x along a and y in the plane of a and b): C₁₁ = 127, C₁₂ = 13.2, C₁₃ = 29.7, C₃₃ = 90.8, C₄₄ = 24.8, C₆₆ = 40.0.", "A polycrystal, by Hill's mean: bulk modulus 54.3 GPa, shear modulus 34.4 GPa, Young's modulus 85.1 GPa, Poisson's ratio 0.24."]}, "run_times": {"this_calculation": ["r²SCANh relaxation in a fixed cell for the elastic constants, 5 runs (5 atoms, 72 k-points, spin-polarised): from 14 s (1 step) to 25 s (4 steps) on 16 vCPUs (AMD EPYC), summing to 1.7 min."]}}